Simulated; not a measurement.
{"formula": "Co5Ge3", "space_group": "Cmmm", "property": "relaxed structure and formation energy", "method": {"name": "r²SCAN", "program": "dft", "known_error": "On magnetic metals in our tests, it missed measured formation enthalpies by 0.08 eV per atom and volumes by 2% on average. Its competing phases and elements may have used any of our builds. Put on one zero, their energies agreed within 0.13 meV per atom in nine of ten, but about one magnetic run in fifty ended in another state."}, "notes": ["A learned potential took the relaxation's first steps, and DFT finished it. No distortion of lower symmetry was looked for, except any that an order of spins or orbitals brings, so the crystal may be unstable against one.", "The hull is built from a list of measured and predicted phases of these elements, in the same method. Most of those were relaxed by a learned potential and then loosely by DFT, which in a few left the potential's cell as it was.", "In our tests the cohesive energies of 22 transition metals missed by 0.4 eV per atom on average, and a compound carries its elements' errors in proportion.", "The states at the Fermi level are averaged over about 0.1 eV.", "A label such as Co1 counts that element's sites, in the structure's order.", "The formation energy is relative to ferromagnetic fcc Co (lower in r²SCAN than its usual form) and diamond Ge.", "r²SCAN puts the magnetic metals Cr, Fe and Co too low in energy beside many of their compounds, so one that has been made can seem unstable, most of all where that element is among its competing phases. In our tests, the formation energies of CoSb, Co₂P, Zr₂Co, HfCo₂, FeGe, FeSi and Cr₃Si lay about 0.1 to 0.2 eV per atom above measured ones, but those of Pt's alloys with Cr or Fe (CrPt₃, FePt, FePt₃ and Fe₃Pt) lay about as far below.", "r²SCAN can give a metal moments that are too large, or that the real one lacks, and can choose the wrong order."], "caution": "Some of these results are doubtful; see the notes after them.", "structure": {"cell": {"a": 6.437, "b": 7.53, "c": 3.809}, "sites": [["Co", "2a", 0, 0, 0], ["Co", "4e", 0.25, 0.25, 0], ["Co", "4h", 0.2936, 0, 0.5], ["Ge", "2b", 0.5, 0, 0], ["Ge", "4j", 0, 0.2059, 0.5]], "relaxed_in": "r²SCAN", "before_relaxation": {"source": "a calculated one from the Alexandria database", "space_group": "Cmmm", "cell": {"a": 6.548, "b": 7.616, "c": 3.741}, "sites": [["Co", "2a", 0, 0, 0], ["Co", "4e", 0.25, 0.25, 0], ["Co", "4h", 0.2874, 0, 0.5], ["Ge", "2b", 0.5, 0, 0], ["Ge", "4j", 0, 0.2066, 0.5]]}}, "values": {"formation_energy_eV_per_atom": 0.019, "energy_above_hull_meV_per_atom": 97, "cohesive_energy_eV_per_atom": 4.39, "band_gap_eV": 0.0, "states_at_fermi_level_per_eV_per_atom": 0.55, "unenhanced_sommerfeld_coefficient_mJ_per_K2_per_mol_of_atoms": 1.29, "density_g_per_cm3": 9.22, "volume_Å3_per_atom": 11.54, "magnetic_order": "antiferromagnetic", "kind_of_order_is_decided_in_this_method": true, "net_moment_μB_per_formula_unit": 0.0, "dimensions_of_bonding": 3, "is_polar": false, "nearest_neighbours_Å": {"Co–Ge": 2.32, "Co–Co": 2.48}, "neighbours": {"Co1": "4 Ge at 2.46 Å and 8 Co (4 at 2.48 and 4 at 2.68 Å) [cuboctahedron]", "Co2": "6 Co (2 at 2.48 and 4 at 2.69 Å) and 6 Ge (2 at 2.48 and 4 at 2.52 Å) [cuboctahedron]", "Co3": "6 Ge (2 at 2.32, 2 at 2.44 and 2 at 2.58 Å) and 7 Co (1 at 2.66, 2 at 2.68 and 4 at 2.69 Å)", "Ge1": "8 Co (4 at 2.32 and 4 at 2.48 Å) and 4 Ge at 2.92 Å", "Ge2": "10 Co at 2.44 to 2.58 Å and 2 Ge at 2.92 Å"}, "lowest_mixture_of_other_formulas": [{"formula": "CoGe", "space_group": "Pnma", "share_of_atoms": 0.75, "formation_energy_eV_per_atom": -0.104, "structure_is_by_analogy": true}, {"formula": "Co", "share_of_atoms": 0.25}], "energy_above_that_mixture_meV_per_atom": 97}, "notes_on_the_results": {"notes": ["Another structure of this formula, one built by analogy with a form of Ni₅Ge₃, in space group C2/c, lies 19 meV per atom below the crystal. That structure has a formation energy of 0.000 eV per atom and 12.1 Å³ per atom, and is listed with 16 atoms in its primitive cell. On its own mesh of k-points, that structure's gap is zero in r²SCAN."]}, "run_times": {"relaxation_and_ground_state": ["The learned potential PET-OMat, first guess at the structure, which DFT may not use (8 atoms): 10 s on 4 vCPUs (AMD EPYC).", "r²SCAN single point, 13 runs (8 atoms): from 9 s (360 k-points, light settings) to 47 s (360 k-points, spin-polarised, light settings) on 4 vCPUs (AMD EPYC), summing to 5.1 min.", "r²SCAN single point, 13 runs (spin-polarised): from 10 s to 30 s (both of those: 16 atoms, 192 k-points, light settings) on 16 vCPUs (AMD EPYC), summing to 3.8 min.", "r²SCAN relaxation, 3 runs (spin-polarised): from 26 s (8 atoms, 432 k-points, 12 steps) to 58 s (16 atoms, 6×6×6 k-mesh, 7 steps) on 16 vCPUs (AMD EPYC), summing to 1.9 min.", "r²SCAN single point with band energies (16 atoms, 500 k-points, bands at 215 k-points, spin-polarised): 53 s on 16 vCPUs (AMD EPYC).", "Together these used 2.1 vCPU-hours."]}}